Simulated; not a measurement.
{"series": "Ta(CH2)* → Ta* + CH2*, on the clean faces of conductors", "what_changes": "the face", "about": "These values are gathered from the members' own records, and the series may have further members that aren't given here. A pair of members is compared in the methods that have both. The methods disagree on it if two put it in opposite orders, each by more than any stated margin, and it's otherwise too close to tell if one is within that margin. Signs are counted likewise. A percentage is null where the mean size is within the margin. Agreement between methods doesn't show that they're right.", "quantities": [{"quantity": "the reaction's energy, in eV", "methods_and_checks": ["Plane-wave PAW DFT. rev-vdW-DF2 made the structures and vibrations, from starts that learned potentials proposed, and r²SCAN+rVV10, optB88-vdW and RPBE are single points on those structures. optB88-vdW is close kin to rev-vdW-DF2, so their agreement shows little, and RPBE has no dispersion, so it binds large fragments too weakly. A star marks what is adsorbed. Each fragment is alone in its cell on a clean face, where a film that grows is crowded and rough. Energies are electronic, with no zero-point energy unless they say so. Against 9 binding energies of H, O and small molecules on Ru, Rh and Ir, derived from measurements, the mean absolute error was 0.33 eV (29% of the mean size) in rev-vdW-DF2, 0.49 (43%) in r²SCAN+rVV10, 0.33 (29%) in optB88-vdW and 0.29 (25%) in RPBE. In rev-vdW-DF2, all of them were too strong. RPBE's error is mostly that of NH₃ and two alkanes, which it binds too weakly or not at all. In rev-vdW-DF2, 7 differences between them of over 0.2 eV (0.61 on average) were 25% off, and 100% had the right sign. So rev-vdW-DF2 missed our pass mark (0.2 eV and 25%, with differences under 50% off and 85% right in sign). Trends between faces are barely tested. No measured case had a halogen, a precursor or a large ligand, or was on Mo or a compound. In all 26 whole reactions that were checked against tabulated enthalpies (of metal halides, carbonyls and RuO₄), all four methods put the way from the gaseous precursor to the film too far uphill, by a mean 1.6 to 1.9 eV a molecule (47% to 57% of the mean size). Their spread doesn't show this error, and how it's shared among the steps is unknown."], "members": [{"member": "Al₃Ta(110)", "rev-vdW-DF2": 0.68, "r²SCAN+rVV10": 0.83, "optB88-vdW": 0.62, "RPBE": 0.65}, {"member": "TaSi₂(10-12)", "note": "CH2* moves an atom of the slab by 0.92 Å, so it doesn't simply lie on the face as that was cut.", "rev-vdW-DF2": 0.31, "r²SCAN+rVV10": 0.35, "optB88-vdW": 0.32, "RPBE": 0.53}, {"member": "ε-TaN(10-11)", "rev-vdW-DF2": 0.36, "r²SCAN+rVV10": 0.48, "optB88-vdW": 0.36, "RPBE": 0.44}], "agreement": {"margin": 0.05, "all methods but RPBE": {"on_each_member's_sign": {"agree": 3, "disagree": 0}, "on_each_pair's_order": {"agree": 2, "disagree": 0, "too_close_to_tell": 1}}, "all methods": {"on_each_member's_sign": {"agree": 3, "disagree": 0}, "on_each_pair's_order": {"agree": 2, "disagree": 1}}, "r²SCAN+rVV10 against rev-vdW-DF2": {"on_each_member's_sign": {"agree": 3, "disagree": 0}, "on_each_pair's_order": {"agree": 2, "disagree": 0, "too_close_to_tell": 1}, "mean_difference": 0.103, "mean_absolute_difference_as_percent_of_the_mean_size": 23.0, "mean_absolute_difference_in_changes_between_members_as_percent_of_their_mean_size": 29.7}, "optB88-vdW against rev-vdW-DF2": {"on_each_member's_sign": {"agree": 3, "disagree": 0}, "on_each_pair's_order": {"agree": 2, "disagree": 0, "too_close_to_tell": 1}, "mean_difference": -0.0167, "mean_absolute_difference_as_percent_of_the_mean_size": 5.2, "mean_absolute_difference_in_changes_between_members_as_percent_of_their_mean_size": 18.9}, "RPBE against rev-vdW-DF2": {"on_each_member's_sign": {"agree": 3, "disagree": 0}, "on_each_pair's_order": {"agree": 2, "disagree": 0, "too_close_to_tell": 1}, "mean_difference": 0.09, "mean_absolute_difference_as_percent_of_the_mean_size": 24.4, "mean_absolute_difference_in_changes_between_members_as_percent_of_their_mean_size": 67.6}}}, {"quantity": "the barrier, as the rise from the reactants to the highest of them, the top and the products, in eV", "methods_and_checks": ["Plane-wave PAW DFT. rev-vdW-DF2 made the structures and vibrations, from starts that learned potentials proposed, and r²SCAN+rVV10, optB88-vdW and RPBE are single points on those structures. optB88-vdW is close kin to rev-vdW-DF2, so their agreement shows little, and RPBE has no dispersion, so it binds large fragments too weakly. A star marks what is adsorbed. Each fragment is alone in its cell on a clean face, where a film that grows is crowded and rough. Energies are electronic, with no zero-point energy unless they say so. Against 15 barriers of small molecules on Ru, Rh, Ir and NiAl, derived from measurements (three are those of functionals that match molecular beams, one of them RPBE), the mean absolute error was 0.41 eV (46% of the mean size) in rev-vdW-DF2, 0.50 (55%) in r²SCAN+rVV10, 0.35 (39%) in optB88-vdW and 0.16 (18%) in RPBE. On average rev-vdW-DF2 put the 7 from the gas 0.56 eV (77%) too low, the 5 splittings on the surface 0.29 eV (31%) too low and the 3 recombinations 0.28 eV (22%) too high. In rev-vdW-DF2, 29 differences between them of over 0.2 eV (0.87 on average) were 58% off, and 86% had the right sign. So rev-vdW-DF2 missed our pass mark (0.2 eV and 25%, with differences under 50% off and 85% right in sign). RPBE met it. Trends between faces are barely tested. No measured case had a halogen, a precursor or a large ligand, or was on Mo or a silicide. In all 26 whole reactions that were checked against tabulated enthalpies (of metal halides, carbonyls and RuO₄), all four methods put the way from the gaseous precursor to the film too far uphill, by a mean 1.6 to 1.9 eV a molecule (47% to 57% of the mean size). Their spread doesn't show this error, and how it's shared among the steps is unknown."], "members": [{"member": "Al₃Ta(110)", "note": "On a rigid slab the saddle has no imaginary mode, so its lowest one is left out of the rates.", "rev-vdW-DF2": 1.57, "r²SCAN+rVV10": 1.55, "optB88-vdW": 1.51, "RPBE": 1.5}, {"member": "TaSi₂(10-12)", "note": "CH2* moves an atom of the slab by 0.92 Å, so it doesn't simply lie on the face as that was cut. ", "rev-vdW-DF2": 1.04, "r²SCAN+rVV10": 1.15, "optB88-vdW": 1.02, "RPBE": 1.34}, {"member": "ε-TaN(10-11)", "rev-vdW-DF2": 0.78, "r²SCAN+rVV10": 0.85, "optB88-vdW": 0.74, "RPBE": 0.8}], "agreement": {"margin": 0.05, "all methods but RPBE": {"on_each_member's_sign": {"agree": 3, "disagree": 0}, "on_each_pair's_order": {"agree": 3, "disagree": 0}}, "all methods": {"on_each_member's_sign": {"agree": 3, "disagree": 0}, "on_each_pair's_order": {"agree": 3, "disagree": 0}}, "r²SCAN+rVV10 against rev-vdW-DF2": {"on_each_member's_sign": {"agree": 3, "disagree": 0}, "on_each_pair's_order": {"agree": 3, "disagree": 0}, "mean_difference": 0.0533, "mean_absolute_difference_as_percent_of_the_mean_size": 5.9, "mean_absolute_difference_in_changes_between_members_as_percent_of_their_mean_size": 16.5}, "optB88-vdW against rev-vdW-DF2": {"on_each_member's_sign": {"agree": 3, "disagree": 0}, "on_each_pair's_order": {"agree": 3, "disagree": 0}, "mean_difference": -0.04, "mean_absolute_difference_as_percent_of_the_mean_size": 3.5, "mean_absolute_difference_in_changes_between_members_as_percent_of_their_mean_size": 5.1}, "RPBE against rev-vdW-DF2": {"on_each_member's_sign": {"agree": 3, "disagree": 0}, "on_each_pair's_order": {"agree": 3, "disagree": 0}, "mean_difference": 0.0833, "mean_absolute_difference_as_percent_of_the_mean_size": 11.5, "mean_absolute_difference_in_changes_between_members_as_percent_of_their_mean_size": 46.8}}}]}